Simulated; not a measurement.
{"formula": "VPO4", "space_group": "P6_3mc", "property": "magnetic ground state among collinear orders", "method": {"name": "r²SCAN+U (U = 1 eV on V)", "program": "dft", "known_error": "On oxides and halides with a U in our tests, it told rightly whether a magnet has a net moment or is an antiferromagnet in 158 of 184, missed measured ordered moments by 0.3 μB on average, and gave an order to 10 of 11 that really have none. Its competing phases and elements may have used any of our builds. Put on one zero, their energies agreed within 0.13 meV per atom in nine of ten, but about one magnetic run in fifty ended in another state."}, "notes": ["The moments are spins alone, and a site's is that within a sphere whose radius is about 0.4 of its atom's shortest bond.", "In our tests on oxides, the gap in r²SCAN with a U missed measured ones by 0.5 eV on average, and was about as often too wide as too narrow."], "caution": "Some of these results are doubtful; see the notes after them.", "structure": {"cell": {"a": 5.55, "c": 9.045}, "sites": [["V", "2b", "1/3", "2/3", 0], ["P", "2b", "1/3", "2/3", 0.3754], ["O", "2b", "1/3", "2/3", 0.2069], ["O", "6c", 0.4829, 0.5171, 0.4316]], "relaxed_in": "r²SCAN+U (U = 1 eV on V)", "starting_structure": "a calculated one from the Open Quantum Materials Database"}, "values": {"magnetic_order": "antiferromagnetic", "kind_of_order_is_decided_in_this_method": true, "net_moment_μB_per_formula_unit": 0.0, "site_moments_μB": {"V": [1.45, -1.45]}, "list_of_orders": [{"order": "the ground state's order (spins opposed in 2/3 of the V–V pairs at 5.55 Å)", "energy_meV_per_magnetic_atom": -0.9}, {"order": "spins opposed in 7/12 of the V–V pairs at 5.55 Å", "energy_meV_per_magnetic_atom": -0.9}, {"order": "spins opposed in half of the V–V pairs at 5.55 Å", "energy_meV_per_magnetic_atom": -0.8}, {"order": "spins opposed in 1/4 of the V–V pairs at 5.55 Å", "energy_meV_per_magnetic_atom": 0.0}, {"order": "parallel spins", "energy_meV_per_magnetic_atom": 0}]}, "ground_state": {"method": "r²SCAN+U", "program": "dft", "energy_above_hull_meV_per_atom": 157}, "notes_on_the_results": {"notes": ["By their coarse meshes of k-points, the list's energies can be several meV off.", "The lowest orders that were compared lie within 1 meV per magnetic atom of each other, so in this method the crystal would order only below about 10 K, if at all, unless other pairs of spins couple more strongly.", "The crystal lies 157 meV per atom above another structure of this formula, a measured one (COD 8103857) in space group Cmcm.", "Spins are opposed in 2/3 of the V–V pairs at 5.55 Å and in none at 7.84 Å. The spins form alternating (110) layers, 2.8 Å apart.", "This is the lowest state found from seven collinear starts. The list's distances and energies, per V, are from rougher runs with fewer k-points, on the structure relaxed from parallel spins. With the full k-points, and relaxed only where that promised a gain, this state lies 0.9 meV per V below parallel spins. Relaxing this order promised next to no gain, so its structure is the one to which the parallel start relaxed. The list leaves out the state without moments, which lies at +1838.", "The electrons with a U may settle in several states, and this is the lowest that a search found in this cell."]}}